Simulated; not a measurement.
{"formula": "TlBiCu2Cl6", "space_group": "R-3", "property": "refractive index and optical absorption", "method": {"name": "r²SCAN with spin–orbit coupling, by independent particles, with the shift that would give HSE06's gap without the coupling, and without excitons, local fields or phonons", "program": "dft", "known_error": "In our tests it missed 15 measured gaps of compounds of Tl, Pb or Bi by 0.4 eV on average, mostly too low, and eight refractive indices were 4% too high."}, "notes": ["Each transition is smeared by 0.1 eV, which limits how well an onset is placed.", "In our tests on five halides of Tl or Pb, HSE06's gap with the coupling was 0.4 to 1.0 eV narrower than the measured one.", "The remaining notes are on the crystal's structure and ground state.", "r²SCAN binds monovalent Cu in halides too weakly against divalent Cu and the metal, by 0.3 to 0.5 eV for each Cu atom in our tests against measurement. So it makes the real CuCl, CuBr and CuI unstable, and halides with less Cu too stable.", "r²SCAN+rVV10 puts Cu's and Ag's filled d levels too high, so such a compound's gap is typically 1 to 2 eV too narrow, and can close.", "With spin–orbit coupling a gap in r²SCAN+rVV10 is usually too narrow, so it needn't be nearer the real one than the gap without."], "values": {"refractive_index_at_long_wavelengths": 2.11, "electronic_permittivity": 4.44, "refractive_index_at_589_nm": 2.33, "refractive_index_at_589_nm_by_polarisation": {"across c": 2.43, "along c": 2.1}, "birefringence_at_long_wavelengths": 0.209, "birefringence_at_589_nm": 0.329, "abbe_number": null, "onset_of_direct_absorption_at_1_per_μm_eV": 2.54, "onset_above_band_gap_eV": 0.07, "onset_of_direct_absorption_at_10_per_μm_eV": 2.69, "direct_absorption_at_589_nm_per_μm": 0, "efficiency_of_an_ideal_solar_cell_0.5_μm_thick_by_direct_absorption_percent": 11.3}, "structure": {"cell": {"a": 7.038, "c": 19.577}, "sites": [["Tl", "3a", 0, 0, 0], ["Bi", "3b", 0, 0, 0.5], ["Cu", "6c", 0, 0, 0.24], ["Cl", "18f", 0.0039, 0.3715, 0.912]], "relaxed_in": "r²SCAN+rVV10", "starting_structure": "a calculated one from the Alexandria database"}, "ground_state": {"method": "r²SCAN+rVV10", "program": "dft", "energy_above_hull_meV_per_atom": 68, "magnetic_order": "none"}, "notes_on_the_results": {"notes": ["Every transition is moved up by 1.18 eV, which without the coupling would make the least direct gap 3.42 eV, as in HSE06. The coupling narrows r²SCAN's least direct gap by 0.89 eV, to 1.35 eV, which the shift makes 2.53 eV. It narrows r²SCAN's band gap by 0.87 eV, and the same change turns the 3.34 eV in HSE06 into 2.46 eV.", "The polarisations' onsets lie close together: their spread, from where one reaches 1 per μm to where all do, is 0.07 eV.", "Up to 10 eV, the mean ε₂, smoothed by 0.1 eV, has 5 peaks, of which the lowest in energy and the most prominent are 5.7 at 2.9 eV, 3.1 at 4.8 eV, 3.9 at 6.7 eV and 4.2 at 8.1 eV.", "The mean index rises by 0.4679 from 656 to 486 nm, for an Abbe number of 2.8, which doesn't count, since the crystal absorbs at or near those wavelengths.", "Sunlight (AM1.5G) offers 6.6 mA/cm² above the band gap of 2.46 eV, of which a film 500 nm thick on a mirror, with no reflection at its front, absorbs 5.7 by direct transitions. With only the radiative loss of a perfect absorber with that gap, a film's efficiency would be 11.3%.", "Without the coupling, by the same functional and shift, absorption would reach 1 per μm at 3.42 eV, which is 0.08 eV above its band gap of 3.34 eV; the spread between polarisations would be 0.08 eV; the index at 589 nm would be 2.12; the Abbe number would be 12.3; a film's efficiency would be 1.5%.", "HSE06's own gap with the coupling is 2.34 eV, where this spectrum takes 2.46."]}, "run_times": {"this_property": ["r²SCAN single point, 2 runs (10 atoms): 5 s (50 k-points) and 12 s (162 k-points) on 4 vCPUs (AMD EPYC).", "r²SCAN single point with band energies, 2 runs (10 atoms, 50 k-points): 9 s (bands at 41 k-points) and 11 s (bands at 10 k-points) on 4 vCPUs (AMD EPYC).", "HSE06 single point with band energies (10 atoms, 50 k-points, bands at 2 k-points): 23 s on 16 vCPUs (Intel Xeon).", "r²SCAN+SOC single point with band energies (10 atoms, 50 k-points, with a search for the band edges over many further k-points): 9 s on 16 vCPUs (AMD EPYC).", "r²SCAN+SOC single point with independent-particle optics (10 atoms, 4×4×4 k-mesh, 12×12×12 k-mesh for the optics, 210 bands): 3.8 min on 16 vCPUs (AMD EPYC).", "r²SCAN single point with independent-particle optics (10 atoms, 4×4×4 k-mesh, 12×12×12 k-mesh for the optics, 105 bands): 22 s on 16 vCPUs (AMD EPYC).", "r²SCAN single point with independent-particle optics (10 atoms, 4×4×4 k-mesh, 105 bands, k·p interpolation between the k-points): 23 s on 4 vCPUs (AMD EPYC).", "Together these used 80 vCPU-minutes."]}}